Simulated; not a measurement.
{"formula": "KInP2S7", "space_group": "C2", "property": "Pockels effect", "method": {"name": "r²SCAN perturbation theory for χ⁽²⁾, the Raman tensors, the Born charges and the vibrations at Γ, in a clamped cell at 0 K and at low optical frequency", "program": "The DFT code, with our own scripts for combining those by Veithen, Gonze and Ghosez's formula", "known_error": "The error of these figures isn't known, since our tests against measurement counted no such run."}, "notes": ["The remaining notes are on the crystal's structure and ground state.", "The gap in r²SCAN is typically 20 to 30% too narrow, by our tests."], "caution": "Some of these results are doubtful; see the notes after them.", "values": {"largest_r_pm_per_V": null, "largest_n3r_pm_per_V": null, "largest_n3r_over_the_permittivity_along_the_field_pm_per_V": null}, "structure": {"cell": {"a": 8.796, "b": 10.097, "c": 6.415, "beta": 98.08}, "sites": [["K", "2a", 0, 0, 0], ["In", "2b", 0, 0.5846, 0.5], ["P", "4c", 0.2003, 0.2471, 0.586], ["S", "2b", 0, 0.1257, 0.5], ["S", "4c", 0.1493, 0.4095, 0.748], ["S", "4c", 0.1726, 0.6248, 0.2072], ["S", "4c", 0.197, 0.772, 0.6721]], "relaxed_in": "r²SCAN", "starting_structure": "a measured one from the Crystallography Open Database"}, "ground_state": {"method": "r²SCAN", "program": "dft", "energy_above_hull_meV_per_atom": 0, "magnetic_order": "none"}, "notes_on_the_results": {"notes": ["This run failed a check, so its figures are only in these notes, as calculated, and aren't given as values. A polar vibration, at 18 cm⁻¹, is too near zero to tell whether the crystal would distort, since for such a vibration a real frequency under 22 cm⁻¹ can't be told from an imaginary one. That vibration's kinetic energy is 67% S and 30% K. The polar vibrations' springs are so weak, above all that of the one at 18 cm⁻¹, that an error of 0.06 eV/Å² in the force constants could change the result by more than a quarter.", "The electrons' response keeps r²SCAN's own gap, which is about 2.5 eV on its k-mesh, though a mesh can miss the band edges. The cell is clamped, as above its acoustic resonances, so the part that a piezoelectric strain adds is left out.", "r in pm/V, with its electrons' and its ions' parts in brackets, and x along a, y along b and z normal to both: r₄₃ = −6.32 (−0.35, −5.97), r₆₃ = +3.17 (+0.99, +2.18), r₄₁ = +2.47 (+1.30, +1.17), r₁₂ = +2.02 (+0.95, +1.07), r₂₂ = +1.83 (+1.73, +0.11), r₅₂ = +1.74 (+1.22, +0.52), and the other independent entries are smaller.", "The largest coefficient for any polarisation of the light and direction of the field is 7.48 pm/V, for light polarised at θ = 50° from z and φ = 112° from x, and a field at θ = 19° from z and φ = −163° from x. The clamped permittivity along that field is 14.1.", "Of that coefficient, taken as positive, the electrons give +0.96 pm/V and the ions +6.53. The ions' largest part comes from the vibration at 18 cm⁻¹ (+6.26 pm/V, with its kinetic energy 67% on S and 30% on K). With the force constants stiffer by an assumed error of 0.06 eV/Å², the largest r would be about 3.71 pm/V. With them as much softer, it could change far more.", "The electrons' refractive index n at low frequency is 1.947 for light polarised at θ = 3° from z and φ = 180° from x; 2.171 along b; 2.243 at θ = 87° from z and φ = 0° from x (x lies along a, and z is normal to a and b). A field E changes the refractive index n by −n³rE/2.", "The product n³r reaches 67.8 pm/V, for about the same light and field as r.", "The ratio of n³r to the clamped permittivity along the field reaches 4.79 pm/V, for about the same light and field as r."]}, "run_times": {"this_property": ["r²SCAN DFPT Raman tensors and χ⁽²⁾ with their ground state (11 atoms, 4×4×4 k-mesh, 5×5×5 k-mesh for the density and further k-points of its own for the field's response): 80 s on 16 vCPUs (Intel Xeon).", "r²SCAN DFPT Γ-point phonons, permittivity and Born charges with their ground state (11 atoms, 54 k-points, further k-points of its own for the field's response): 33 s on 16 vCPUs (AMD EPYC).", "r²SCAN DFPT Γ-point phonons with their ground state (11 atoms, 240 k-points): 73 s on 16 vCPUs (AMD EPYC).", "Together these used 50 vCPU-minutes."]}}